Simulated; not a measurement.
{"formula": "HfZrZn6", "space_group": "P-6m2", "property": "optical response and colour of a metal", "method": {"name": "r²SCAN", "program": "dft", "known_error": "In our tests on 21 metals, its reflectance near 633 nm missed the measured one by 4 percentage points in the median, but by 19 to 28 in copper, TiN and AuAl₂, and in an earlier test by 38 in VN."}, "notes": ["The spectrum is that of independent particles, without local fields or spin–orbit coupling. The free electrons' damping isn't calculated, but taken as 0.1 eV. The transitions between bands are smeared by 0.1 eV, and their lifetimes, which would smooth peaks and dips, are left out.", "A reflectance is a flat surface's at normal incidence, and the colour is that of its mirror reflection in daylight. They and ε are means over polarisations. The film is free-standing and has that mean ε, and the sunlight is AM1.5G. The sphere is far smaller than the wavelength, and a value for a range is a mean over photon energy.", "The lowest plasmon is taken as the first energy at which ε₁ rises through zero with an ε₂ under 2, or under 5 if that zero is sharp. The strongest peak of energy loss can lie far higher. Over 8 eV ε₁ often grazes zero, so the plasmon can be many eV wide, and another zero could have counted. Its energy hasn't been tested against measurement."], "structure": {"cell": {"a": 5.818, "c": 4.319}, "sites": [["Hf", "1a", 0, 0, 0], ["Zr", "1d", "1/3", "2/3", 0.5], ["Zn", "3j", 0.5104, 0.4896, 0], ["Zn", "3k", 0.8247, 0.1753, 0.5]], "relaxed_in": "r²SCAN", "starting_structure": "a calculated one, made by putting other elements into a structure from the Materials Project or the Crystallography Open Database and relaxing it with the learned potential PET-OMat"}, "values": {"unscreened_plasma_energy_of_free_electrons_eV": 4.37, "least_unscreened_plasma_energy_over_polarisations_eV": 4.17, "polarisation_of_plasmon_and_onset": "none, as they are those of the mean ε", "lowest_plasmon_eV": 15.2, "interband_onset_eV": null, "reflectance_percent": {"450 nm": 49, "550 nm": 53, "633 nm": 53, "650 nm": 54}, "permittivity_at_633_nm": {"ε1": -0.7, "ε2": 18}, "interband_ε2": {"0.5 eV": 35, "0.75 eV": 29, "1 eV": 38, "1.25 eV": 31, "1.5 eV": 25, "2 eV": 17, "3 eV": 15, "5 eV": 10}, "plasmonic_quality_−ε1/ε2_at_633_nm": 0.04, "colour_CIELAB": {"L*": 77, "a*": -1, "b*": 3, "C*": 3}, "sunlight_absorbed_by_an_opaque_piece_percent": 43, "daylight_through_a_10_nm_film_percent": 26, "width_of_hyperbolic_range_eV": 0.0, "absorption_of_a_small_sphere_in_water_um2_per_um3": {"400 to 700 nm": 16, "700 to 1350 nm": 5.1}, "mean_interband_ε2_from_800_to_2500_nm": 31}, "ground_state": {"method": "r²SCAN", "program": "dft", "energy_above_hull_meV_per_atom": 8, "magnetic_order": "none"}, "notes_on_the_results": {"notes": ["The free electrons' plasma energy is 4.37 eV (4.5 across c and 4.2 along c). The mean ε₁ first rises through zero at 0.84 eV, but with an ε₂ of 32 that is too damped to count as a plasmon. The lowest zero that is sharp, or has little loss, is the plasmon at 15.20 eV.", "Up to 8 eV, the mean ε₂ of the transitions between bands has local peaks of 38 at 1.1 eV and 13 at 5.4 eV. It is already over 1 at 0.3 eV, the lowest energy that is looked at, so no onset is given. A clear window, in which it stays under 1 just above the plasmon, is looked for only where the plasmon lies under 5 eV.", "At 633 nm, by axis, ε is −3.6 + 19i across c and 5.0 + 15i along c. Depending on the polarisation, it reflects 57% across c and 45% along c, a contrast of 12 points.", "The absorption of a small sphere of it in water has no strong, clear peak between 0.5 and 5 eV, but rises to 40 μm² per μm³ by 5 eV. The sphere's plasmon needs ε₁ near −3.5 and a small ε₂.", "From 1.51 eV to 3.19 eV, ε₁ is negative for one polarisation and positive for another, and that is the widest of several such stretches. But to count as hyperbolic it has to be larger in size than ε₂ in both, and no such range is 0.05 eV wide. Within that stretch it comes nearest at 2.36 eV, where ε is −4.7 + 16i across c and 5.5 + 13i along c."]}, "run_times": {"this_property": ["r²SCAN single point with independent-particle optics (8 atoms, 640 k-points, 49 empty bands): 49 min on 4 vCPUs (AMD EPYC)."]}}